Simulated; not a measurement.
{"formula": "Co2OF3", "space_group": "Imma", "property": "band gap", "method": {"name": "HSE06, without phonons or spin–orbit coupling", "program": "dft", "known_error": "In our tests on 44 magnetic insulators of 3d metals, HSE06 missed the measured gap, mostly an edge of absorption, by 0.7 eV on average, and was usually too wide."}, "notes": ["The least direct gap is taken within one spin.", "HSE06's band edges were sought on its k-mesh, at points where the ground state's bands lie at or near their edges, and where its own levels pointed to a narrower gap. So a place that symmetry doesn't fix is usually taken from those bands, and is only rough.", "Coordinates of k are in the reciprocal axes of the conventional cell.", "The remaining notes are on the crystal's structure and ground state.", "r²SCAN+U can choose the wrong magnetic order, or give one to a crystal that really has none."], "values": {"band_gap_eV": 2.36, "gap_type": "between opposite spins", "valence_top_at": "zone-boundary point k = (0, 1, 0)", "conduction_bottom_at": "zone-boundary point k = (0.5, 0, 0.5)", "least_direct_gap_eV": 2.49, "least_direct_gap_at": "near k = (0, 0, 0.48)", "sizes_of_the_largest_moments_within_atomic_spheres_μB": {"Co": 2.88, "O": 0.34}}, "structure": {"cell": {"a": 6.226, "b": 6.732, "c": 6.33}, "sites": [["Co", "4c", 0.25, 0.25, 0.25], ["Co", "4e", 0, 0.25, 0.7144], ["O", "4e", 0, 0.25, 0.44], ["F", "4e", 0, 0.25, 0.0268], ["F", "8g", 0.25, 0.5563, 0.25]], "relaxed_in": "r²SCAN+U (U = 2.3 eV on Co)", "starting_structure": "a calculated one from the Materials Project"}, "ground_state": {"method": "r²SCAN+U", "program": "dft", "energy_above_hull_meV_per_atom": 60, "band_gap_eV": 1.24, "magnetic_order": "ferrimagnetic", "kind_of_order_is_decided_in_this_method": false}, "notes_on_the_results": {"notes": ["The valence top is in the majority spin, and the conduction bottom in the other."]}, "run_times": {"this_property": ["HSE06 single point with band energies (12 atoms, 4×4×4 k-mesh, bands at 4 k-points, spin-polarised): 41 s on 16 vCPUs (AMD EPYC)."]}}